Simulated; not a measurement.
{"formula": "Zr2Se3", "space_group": "Cc", "property": "band gap", "method": {"name": "HSE06, without phonons or spin–orbit coupling", "program": "dft", "known_error": "In our tests HSE06 closed several narrow gaps, of up to 0.3 eV, and an optical one of 0.75 eV. A zero can also be false where the real crystal has a lower symmetry."}, "notes": ["The calculation keeps the crystal's symmetry, so it could miss a gap that needs orbitals or charges to order, or atoms to pair."], "values": {"band_gap_eV": 0.0}, "structure": {"cell": {"a": 11.299, "b": 6.522, "c": 13.244, "beta": 106.48}, "sites": [["Zr", "4a", 0, 0.0836, 0], ["Zr", "4a", 0.0909, 0.0844, 0.267], ["Zr", "4a", 0.1693, 0.4162, 0.5003], ["Zr", "4a", 0.3418, 0.0864, 0.0016], ["Se", "4a", 0.0483, 0.417, 0.1319], ["Se", "4a", 0.129, 0.2604, 0.8732], ["Se", "4a", 0.2126, 0.0825, 0.6276], ["Se", "4a", 0.2993, 0.2529, 0.3721], ["Se", "4a", 0.3795, 0.4162, 0.1322], ["Se", "4a", 0.4536, 0.2431, 0.8706]], "relaxed_in": "r²SCAN", "starting_structure": "a guess, made by putting other elements into another crystal's structure, and relaxing or resizing it with learned potentials"}, "ground_state": {"method": "r²SCAN", "program": "dft", "energy_above_hull_meV_per_atom": 0, "band_gap_eV": 0.0, "magnetic_order": "none"}, "run_times": {"this_property": ["HSE06 single point with band energies (20 atoms, 32 k-points, bands at 6 k-points): 4.3 min on 32 vCPUs (AMD EPYC)."]}}